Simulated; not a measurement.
{"formula": "Cu2TiTe3", "space_group": "C2/m", "property": "point defect", "of": {"defect": "Ti on Cu's site", "site": ["Cu", "4i", 0.0456, 0, 0.1521]}, "method": {"name": "r²SCAN supercell at one k-point, searched from several starting structures in PBEsol, corrected for its size, and set against HSE06's band edges", "program": "VASP 6.6.1, with our DFT code for the band edges and the permittivity, our DFT code for the search for higher spins, and pydefect 0.10.1 for the correction", "known_error": "This sort of defect wasn't checked systematically, but donors' levels deeper than 0.1 eV were 0.4 eV from measured ones on average, and anion vacancies' 0.6 eV; formation energies were 0.5 eV off for Schottky and Frenkel pairs, nearly all in halides, and a like calculation of neutral oxygen vacancies was 0.8 eV off; those tests had no host whose gap r²SCAN closes."}, "notes": ["Charges from +3 to −1 were calculated, in a supercell of 48 atoms whose images lie 10.8 Å apart. There, at one mean-value k-point, away from Γ, VASP relaxed 21 defect structures with PBEsol, and then, with r²SCAN, the best at each charge that the defect held. A relaxation stops, often at its first step in the second functional, once it is predicted to gain under 4 meV more in the first or 8 meV in the second, and that gain is counted. One that runs out of steps may have up to 50 meV left. The size correction (after Kumagai and Oba) uses a static permittivity of 14 to 35 by axis, from our DFT code's perturbation theory with r²SCAN. That functional gives this crystal next to no gap, so the permittivity is a rough one, from a coarse k-mesh that avoids the points of high symmetry. Of two sites it is on the one that is lowest at a charge of +3, by 0.16 eV in PBEsol. Its other charges were started only there, and on another site its levels may differ.", "The remaining notes are on the crystal's structure and ground state.", "r²SCAN puts Cu's and Ag's filled d levels too high, so such a compound's gap is typically 0.6 to 1.1 eV too narrow, and can close."], "caution": "Some of these results are doubtful; see the notes after them.", "structure": {"cell": {"a": 19.987, "b": 4.003, "c": 7.179, "beta": 97.69}, "sites": [["Cu", "4i", 0.0456, 0, 0.1521], ["Cu", "4i", 0.2852, 0, 0.575], ["Ti", "4i", 0.3537, 0, 0.9393], ["Te", "4i", 0.0859, 0, 0.8317], ["Te", "4i", 0.2481, 0, 0.2117], ["Te", "4i", 0.4158, 0, 0.6369]], "relaxed_in": "r²SCAN", "starting_structure": "a measured one from the Crystallography Open Database"}, "values": {"host_band_gap_eV": 0.4, "stable_charges": [1, 0], "further_charges_may_be_stable": true, "transition_levels": [{"charges": "+1/0", "above_valence_band_eV": 0.3, "below_conduction_band_eV": 0.1}], "formation_energy_with_fermi_level_at_valence_band_top_eV": {"+1": 0.74, "0": 1.03, "-1": 1.56}, "formation_energy_with_fermi_level_in_mid_gap_eV": 0.94, "growth_for_these_energies": {"favours_the_defect": "most", "chemical_potentials_from_elements_at_0_K_eV": {"Ti": -1.55, "Cu": 0.0}, "in_equilibrium_with": ["elemental Cu", "solid TiTe₂ from the Materials Project"]}, "opposite_growth": {"chemical_potentials_from_elements_at_0_K_eV": {"Ti": -2.3, "Cu": -0.01}, "in_equilibrium_with": ["solid Cu₃TiTe₄ from OQMD"], "adds_to_formation_energy_eV": 0.74}, "unpaired_electrons": {"+1": 2, "0": null}}, "ground_state": {"method": "r²SCAN", "program": "our DFT code", "energy_above_hull_meV_per_atom": 0, "magnetic_order": "none"}, "notes_on_the_results": {"notes": ["Aligned by the mean electrostatic potential, HSE06's valence-band top lies 0.25 eV below r²SCAN's, and its conduction-band bottom 0.11 eV above r²SCAN's, whose gap is 0.04 eV with the supercell's settings. Since its bands meet or nearly do, r²SCAN's edges needn't be the same states as HSE06's, so whatever rests on them is rough. Spin–orbit coupling is left out, and may narrow that gap by up to a few tenths of an eV. Unless it is said below, a deep level stays put while those edges move, so its depth changes by that edge's shift.", "No negative state was found to be stable in the gap (though the crossing (0/−1) lies only 0.13 eV inside the conduction band).", "At a charge of +1, with two unpaired electrons and 82% of the atoms' spin on three Ti, it has 4 Te at 2.62 to 2.70 Å, 1 Cu at 2.79 Å and 2 Ti at 3.14 Å, where Cu had 4 Te at 2.54 to 2.65 Å, 1 Cu at 2.65 Å and 2 Ti at 2.97 Å. At a charge of 0, with three unpaired electrons and 82% of the atoms' spin on three Ti, it has 4 Te at 2.63 to 2.71 Å, 1 Cu at 2.78 Å and 2 Ti at 3.04 Å, where Cu had 4 Te at 2.54 to 2.65 Å, 1 Cu at 2.65 Å and 2 Ti at 2.97 Å.", "Where a closed shell's last filled and first empty orbitals lay close in energy and were at least partly localised, our DFT code relaxed it in r²SCAN both without spin and as a triplet. For the charge of +3, where they lay 0.26 eV apart, the triplet puts a hole into the valence band, and so isn't counted as a state of the defect; its total energy is 0.15 eV lower than the closed shell's. With the true, wider gap the defect might hold such a triplet, so the spin at +3 is unsure in r²SCAN. For the charge of −1, where they lay 0.29 eV apart, the triplet was then relaxed in VASP too, and there it lies 0.26 eV lower than the closed shell, and so takes its place. No state with opposed spins and no net moment was sought.", "Where Ti has a partly filled d or f shell, its levels are less sure, since r²SCAN misplaces such a shell. The spin isn't settled, since with one unpaired electron the charge of 0 lies only about 0.14 eV higher than with three.", "This method gives each carrier all of its band edge's move from r²SCAN to HSE06, or none of it, though a carrier may really take a part. Carriers that several atoms near the defect share are given none, which may leave the calculated state too low at a charge of +3. So the energy at a charge of +3 turns on that, and isn't settled.", "These numbers aren't settled, and are only for information. With the Fermi level at the valence-band top, the formation energy came out at 1.27 eV at a charge of +3.", "Each charge's spin was chosen at a k-point that splits degenerate levels, and in PBEsol unless another came close there or a triplet was run as above, so a higher one may be the true one. Only the nearest neighbours are listed, so longer bonds may be left out.", "The remaining notes are on the crystal's structure and ground state.", "Spin–orbit coupling takes the ground state's density of states at the Fermi level from 0.03 to 0.06 per eV per atom."]}, "run_times": {"this_property": ["Our DFT code, r²SCAN single point (12 atoms, 36 k-points): 7 s on 4 vCPUs (Intel Xeon 6975P-C).", "Our DFT code, HSE06 single point with band energies, 4 runs (12 atoms, 64 k-points): from 3.5 min (bands at 11 k-points) to 7.4 min (bands at 9 k-points) on 16 vCPUs, summing to 22 min.", "Our DFT code, HSE06 single point (12 atoms, 64 k-points): 2.6 min on 16 vCPUs (AMD EPYC).", "Our DFT code, r²SCAN single point with band energies (12 atoms, 80 k-points, bands at 4 k-points): 19 s on 4 vCPUs (AMD EPYC).", "Our DFT code, r²SCAN DFPT permittivity and Born charges with their ground state (12 atoms, 36 k-points): 3.2 min on 16 vCPUs (AMD EPYC).", "Our DFT code, r²SCAN DFPT Γ-point phonons with their ground state (12 atoms, 36 k-points): 15 min on 16 vCPUs (AMD EPYC).", "pydefect, finite-size charge corrections, 25 runs: 2 to 4 s each on 4 vCPUs, summing to 65 s.", "Our DFT code, r²SCAN relaxation of a supercell's atoms, to compare its spins, 4 runs (48 atoms, 1 k-point): from 46 s (2 steps) to 24 min (spin-polarised, 12 steps) on 4 vCPUs (Intel Xeon), summing to 28 min.", "Its runs, timed or not, include those on the perfect crystal, and any on an element, but not those behind its hull of competing phases."]}}